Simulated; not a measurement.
{"material": "YZn on O-terminated diamond(001)", "family": "contacts to diamond", "design": {"semiconductor": "diamond", "face": "(001)", "contact": "YZn", "termination": "O"}, "name": "YZn on O-terminated diamond(001)", "semiconductor": "diamond", "semiconductor_face": "(001)", "contact": "YZn", "contact_structure": "relaxed from COD 1541248", "contact_space_group": "Pm-3m", "spin": "none, so any magnetic order is left out", "terminating_element": "O", "segregated_element": null, "method": "Periodic cells of alternating semiconductor and contact, each with two interfaces and its own orientation of the contact, which takes the strain. The learned potential PET-MAD chose each cell's endings and arrangement. Our DFT code then relaxed all but the semiconductor's middle in r²SCAN (PAW, 480 eV). A barrier joins r²SCAN's Fermi level to the bulk's HSE06 band edges through the electrostatic potential in that middle, with spin–orbit coupling in the valence edge. It and the interface energy are means of the cell's two interfaces. The interface energy is against the bulk semiconductor and the strained contact, whose strain energy is the learned potential's, at the chemical potentials given, which are in the middle of any range that is left free, and against the pure element for any added atoms. That with no reservoir has each cell at the potentials that favour it least, of those that the two crystals allow. A relaxation has settled once its forces are under 0.12 eV/Å and the next step promises under 0.03 eV, or once they are under 0.35 eV/Å and two steps have gained under 0.03 eV.", "check_against_measurements": {"summary": "This method failed its comparison with measurements on such contacts. Against published hole barriers of 38 contacts on bare or terminated diamond, it was 0.62 eV off (root mean square), and 0.31 eV too high on average. The difference between two contacts or terminations was 0.66 eV off, which ties with the 0.67 eV of predicting none. Compounds and interface energies are unchecked. That comparison came before terminated faces were made to keep their order, and a rerun of most of those cases was no better. The calculated gap is 5.30 eV, against a measured 5.47 (as quoted by Baumann and Nemanich, Journal of Applied Physics 83, 2072, 1998). So these values are this method's, and aren't known to be a real contact's.", "properties": {}}, "notes": ["with one cell, the barrier is that of the arrangement found, and another search could give a different one", "the interface energy includes the added atoms' binding, against their own gas or crystal, so it can be negative", "every interface is clean and at 0 K; the search lets the outer 3 to 4 Å of each crystal mix, which for a reactive metal can take up most or all of the contact, as that may be only 11 Å thick", "the search is short and can miss the lowest arrangement, and the barriers have no image lowering or band bending", "the k-mesh is shifted to leave out the zone's centre, so states at a band's very edge aren't sampled; a negative barrier means that the Fermi level lies in the band, and its size is rough", "VASP supplied the band edges' small steps from the k-mesh to the true extrema, and the spin–orbit shift", "each face has one terminating atom for each of its outer atoms, and the search favoured arrangements that keep that layer on it under the contact"], "electron_barrier_eV": 4.19, "hole_barrier_eV": 1.11, "hse06_band_gap_eV": 5.3, "interface_energy_J_per_m2": -7.21, "interface_energy_with_no_reservoir_J_per_m2": -6.95, "values_are": "means over the cells", "cells_without_a_result": 0, "barrier_standard_error_eV": 0.52, "barrier_standard_error_is": "from the 0.52 eV by which such a contact's cells usually scatter", "chemical_potentials_against_the_elements_eV": {"C": 0.0, "Y": -0.41, "Zn": -0.41}, "cells": [{"contact_face": "(100)", "contact_strains_percent": [-0.1, -0.1], "area_angstrom2": 25.4, "formula": "C92O8Y10Zn8", "electron_barrier_eV": 4.19, "hole_barrier_eV": 1.11, "interface_energy_J_per_m2": -7.21, "k_mesh": [6, 6, 1], "largest_force_eV_per_angstrom": 0.337, "relaxation_settled": true, "thickest_mixed_layer_angstrom": 0.0, "contact_atoms": 18, "contact_atoms_over_3.6_angstrom_from_the_semiconductors": 14, "structure_from_the_learned_potential": {"lattice_angstrom": [[5.035, 0.0, 0.0], [0.0, 5.035, 0.0], [1.257, -1.258, 39.15]], "species": ["Zn", "Zn", "Y", "Y", "O", "O", "O", "O", "C", "C", "C", "C", "C", "C", "C", "C", "C", "C", "C", "C", "C", "C", "C", "C", "C", "C", "C", "C", "C", "C", "C", "C", "C", "C", "C", "C", "C", "C", "C", "C", "C", "C", "C", "C", "C", "C", "C", "C", "C", "C", "C", "C", "C", "C", "C", "C", "C", "C", "C", "C", "C", "C", "C", "C", "C", "C", "C", "C", "C", "C", "C", "C", "C", "C", "C", "C", "C", "C", "C", "C", "C", "C", "C", "C", "C", "C", "C", "C", "C", "C", "C", "C", "C", "C", "C", "C", "C", "C", "C", "C", "O", "O", "O", "O", "Y", "Y", "Zn", "Zn", "Y", "Y", "Zn", "Zn", "Y", "Y", "Zn", "Zn", "Y", "Y"], "cartesian_positions_angstrom": [[1.26, 5.028, -14.384], [3.778, 2.509, -14.362], [3.777, 5.028, -12.317], [1.26, 2.511, -12.171], [5.022, 1.228, -11.014], [2.525, 1.22, -11.014], [2.524, 3.798, -11.012], [5.025, 3.792, -11.013], [2.514, 4.205, -9.709], [0.002, 0.823, -9.709], [2.512, 0.82, -9.707], [-0.001, 4.209, -9.713], [3.776, 3.86, -8.894], [3.774, 1.174, -8.894], [1.254, 3.859, -8.896], [1.256, 1.179, -8.895], [3.772, 2.517, -8.079], [1.255, 2.518, -8.084], [3.777, 5.034, -7.918], [1.256, 5.039, -7.92], [2.51, 2.518, -7.16], [5.035, 2.514, -7.159], [2.516, -0.001, -7.067], [-0.001, 5.036, -7.061], [2.52, 1.27, -6.223], [2.524, 3.761, -6.222], [0.006, 3.761, -6.22], [0.003, 1.273, -6.223], [3.78, 1.275, -5.335], [1.267, 3.765, -5.335], [1.26, 1.273, -5.332], [3.78, 3.762, -5.334], [3.776, 5.036, -4.456], [1.26, 5.034, -4.452], [3.776, 2.519, -4.441], [1.26, 2.521, -4.441], [2.518, 2.518, -3.561], [2.518, 0.0, -3.561], [0.0, 2.518, -3.561], [0.0, 0.0, -3.561], [2.518, 3.777, -2.67], [2.518, 1.259, -2.67], [0.0, 3.777, -2.67], [0.0, 1.259, -2.67], [3.777, 1.259, -1.78], [3.777, 3.777, -1.78], [1.259, 1.259, -1.78], [1.259, 3.777, -1.78], [3.777, 2.518, -0.89], [3.777, 5.036, -0.89], [1.259, 2.518, -0.89], [1.259, 5.036, -0.89], [0.0, 0.0, 0.0], [0.0, 2.518, 0.0], [2.518, 0.0, 0.0], [2.518, 2.518, 0.0], [0.0, 1.259, 0.89], [0.0, 3.777, 0.89], [2.518, 1.259, 0.89], [2.518, 3.777, 0.89], [1.259, 3.777, 1.78], [1.259, 1.259, 1.78], [3.777, 3.777, 1.78], [3.777, 1.259, 1.78], [1.259, 0.0, 2.67], [1.259, 2.518, 2.67], [3.777, 0.0, 2.67], [3.777, 2.518, 2.67], [2.518, 2.518, 3.561], [2.518, 0.0, 3.561], [5.036, 2.518, 3.561], [5.036, 0.0, 3.561], [2.517, 1.26, 4.445], [2.519, 3.776, 4.444], [5.041, 1.26, 4.457], [0.001, 3.774, 4.455], [3.763, 3.78, 5.341], [1.275, 1.26, 5.345], [3.766, 1.263, 5.341], [1.274, 3.777, 5.338], [3.765, 5.038, 6.232], [1.274, -0.001, 6.229], [3.762, 2.523, 6.234], [1.271, 2.521, 6.234], [5.04, 0.005, 7.076], [5.032, 2.513, 7.076], [2.518, 0.004, 7.168], [2.516, 2.514, 7.17], [5.037, 1.261, 7.941], [5.032, 3.776, 7.928], [2.517, 3.778, 8.092], [2.521, 1.258, 8.099], [3.86, 3.772, 8.908], [1.18, 1.26, 8.917], [1.172, 3.779, 8.906], [3.858, 1.259, 8.922], [0.83, 2.52, 9.732], [0.825, 0.001, 9.734], [4.205, 5.031, 9.734], [4.215, 2.519, 9.733], [1.233, 2.524, 11.037], [1.235, 5.017, 11.038], [3.809, 2.515, 11.039], [3.8, 5.02, 11.04], [2.517, 1.256, 12.197], [5.036, 3.774, 12.341], [2.516, 3.768, 14.383], [5.038, 1.253, 14.406], [2.519, 1.251, 15.995], [5.035, 3.769, 16.034], [5.038, 1.255, 17.782], [2.52, 3.772, 17.778], [2.518, 1.252, 19.584], [5.036, 3.77, 19.586], [5.036, 1.255, 21.396], [2.519, 3.773, 21.392], [2.517, 1.252, 23.175], [5.034, 3.77, 23.14]]}, "structure_relaxed_in_r2scan": {"lattice_angstrom": [[5.035, 0.0, 0.0], [0.0, 5.035, 0.0], [1.247, -1.25, 39.221]], "species": ["Zn", "Zn", "Y", "Y", "O", "O", "O", "O", "C", "C", "C", "C", "C", "C", "C", "C", "C", "C", "C", "C", "C", "C", "C", "C", "C", "C", "C", "C", "C", "C", "C", "C", "C", "C", "C", "C", "C", "C", "C", "C", "C", "C", "C", "C", "C", "C", "C", "C", "C", "C", "C", "C", "C", "C", "C", "C", "C", "C", "C", "C", "C", "C", "C", "C", "C", "C", "C", "C", "C", "C", "C", "C", "C", "C", "C", "C", "C", "C", "C", "C", "C", "C", "C", "C", "C", "C", "C", "C", "C", "C", "C", "C", "C", "C", "C", "C", "C", "C", "C", "C", "O", "O", "O", "O", "Y", "Y", "Zn", "Zn", "Y", "Y", "Zn", "Zn", "Y", "Y", "Zn", "Zn", "Y", "Y"], "cartesian_positions_angstrom": [[1.269, 5.026, -14.462], [3.787, 2.509, -14.444], [3.787, 5.027, -12.314], [1.269, 2.511, -12.156], [5.045, 1.218, -11.039], [2.529, 1.219, -11.04], [2.532, 3.801, -11.037], [5.042, 3.8, -11.038], [2.528, 4.207, -9.719], [0.005, 0.812, -9.722], [2.523, 0.816, -9.722], [0.01, 4.205, -9.721], [3.788, 3.843, -8.902], [3.783, 1.174, -8.905], [1.269, 3.85, -8.908], [1.264, 1.17, -8.91], [3.78, 2.507, -8.092], [1.264, 2.51, -8.094], [3.787, 5.028, -7.928], [1.265, 5.029, -7.923], [2.522, 2.516, -7.164], [5.04, 2.514, -7.166], [2.527, -0.006, -7.068], [0.008, 5.032, -7.063], [2.523, 1.265, -6.227], [2.522, 3.76, -6.222], [-0.0, 3.759, -6.228], [0.007, 1.27, -6.228], [3.784, 1.266, -5.336], [1.26, 3.756, -5.339], [1.263, 1.266, -5.338], [3.78, 3.757, -5.336], [3.777, 5.027, -4.45], [1.259, 5.029, -4.454], [3.777, 2.513, -4.441], [1.258, 2.51, -4.443], [2.518, 2.518, -3.561], [2.518, 0.0, -3.561], [0.0, 2.518, -3.561], [0.0, 0.0, -3.561], [2.518, 3.777, -2.67], [2.518, 1.259, -2.67], [0.0, 3.777, -2.67], [0.0, 1.259, -2.67], [3.777, 1.259, -1.78], [3.777, 3.777, -1.78], [1.259, 1.259, -1.78], [1.259, 3.777, -1.78], [3.777, 2.518, -0.89], [3.777, 5.036, -0.89], [1.259, 2.518, -0.89], [1.259, 5.036, -0.89], [0.0, 0.0, 0.0], [0.0, 2.518, 0.0], [2.518, 0.0, 0.0], [2.518, 2.518, 0.0], [0.0, 1.259, 0.89], [0.0, 3.777, 0.89], [2.518, 1.259, 0.89], [2.518, 3.777, 0.89], [1.259, 3.777, 1.78], [1.259, 1.259, 1.78], [3.777, 3.777, 1.78], [3.777, 1.259, 1.78], [1.259, 0.0, 2.67], [1.259, 2.518, 2.67], [3.777, 0.0, 2.67], [3.777, 2.518, 2.67], [2.518, 2.518, 3.561], [2.518, 0.0, 3.561], [5.036, 2.518, 3.561], [5.036, 0.0, 3.561], [2.515, 1.257, 4.443], [2.512, 3.779, 4.444], [5.033, 1.258, 4.452], [-0.01, 3.778, 4.453], [3.756, 3.776, 5.342], [1.269, 1.252, 5.336], [3.762, 1.263, 5.341], [1.264, 3.78, 5.339], [3.76, 5.036, 6.231], [1.273, 0.001, 6.234], [3.756, 2.521, 6.236], [1.267, 2.514, 6.222], [5.035, -0.001, 7.07], [5.033, 2.516, 7.066], [2.518, -0.006, 7.174], [2.507, 2.512, 7.169], [5.033, 1.259, 7.925], [5.033, 3.772, 7.924], [2.514, 3.77, 8.098], [2.507, 1.255, 8.097], [3.854, 3.77, 8.904], [1.172, 1.253, 8.913], [1.174, 3.774, 8.908], [3.851, 1.255, 8.906], [0.814, 2.512, 9.723], [0.811, -0.002, 9.726], [4.205, 5.031, 9.721], [4.208, 2.512, 9.723], [1.223, 2.52, 11.04], [1.219, 5.038, 11.042], [3.804, 2.524, 11.04], [3.807, 5.034, 11.04], [2.515, 1.259, 12.157], [5.033, 3.776, 12.316], [2.516, 3.775, 14.439], [5.033, 1.259, 14.456], [2.516, 1.258, 16.011], [5.033, 3.776, 16.064], [5.034, 1.259, 17.766], [2.516, 3.776, 17.765], [2.516, 1.258, 19.602], [5.034, 3.776, 19.602], [5.034, 1.259, 21.437], [2.516, 3.776, 21.436], [2.516, 1.259, 23.198], [5.034, 3.777, 23.143]]}}], "notes_on_the_results": {"notes": ["the search could add or remove atoms at the chemical potentials given, as if from a reservoir, and the interface energy includes what that gained; had the two crystals been their only source, with pure elements left over, the same cells would give −6.95 J/m², or less if those elements reacted in turn"]}, "run_times": ["structure search with the learned potential PET-MAD (118 atoms): 816 s on 16 vCPUs (Intel Xeon).", "r²SCAN relaxation in our DFT code (118 atoms): 209 s on 16 vCPUs (Intel Xeon).", "r²SCAN single point in our DFT code (118 atoms): 305 s on 16 vCPUs (Intel Xeon)."]}